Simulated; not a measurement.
{"formula": "BeCdSi2P4", "space_group": "I-4", "property": "point defect", "of": {"defect": "Al on Be's site"}, "method": {"name": "DD-RSH-CAM supercell at one k-point, with the atoms held where r²SCAN left them after a search in PBEsol, and corrected for its size", "program": "VASP 6.6.1, with our DFT code for the band gap and the permittivities, and pydefect 0.10.1 for the correction", "known_error": "Seventeen donors' levels were 0.19 eV from measured ones on average, but the six deeper than 0.1 eV were 0.4 off and the worst 1.7."}, "notes": ["Charges from +1 to −1 were calculated, in a supercell of 48 atoms whose images lie 10.0 Å apart. There, at one mean-value k-point, away from Γ, VASP relaxed nine defect structures with PBEsol, and then, with r²SCAN, the best at each charge that the defect held. A relaxation stops, often at its first step in the second functional, once it is predicted to gain under 4 meV more in the first or 8 meV in the second, and that gain is counted. One that runs out of steps may have up to 50 meV left. The size correction (after Kumagai and Oba) uses a static permittivity of 11.1 to 11.3 by axis.", "Only the nearest neighbours are listed, so longer bonds may be left out.", "A shallow level's depth isn't the hybrid's own, since the model takes its mass and permittivity from the study in r²SCAN.", "The remaining notes are on the crystal's structure and ground state.", "The gap in r²SCAN is typically 20 to 30% too narrow, by our tests."], "caution": "Some of these results are doubtful; see the notes after them.", "values": {"host_band_gap_eV": 2.09, "stable_charges": [1, 0], "transition_levels": [{"charges": "+1/0", "above_valence_band_eV": 2.05, "below_conduction_band_eV": 0.04, "kind": "shallow donor"}]}, "structure": {"cell": {"a": 5.376, "c": 10.466}, "sites": [["Be", "2a", 0, 0, 0], ["Cd", "2c", 0, 0.5, 0.25], ["Si", "2b", 0, 0, 0.5], ["Si", "2d", 0, 0.5, 0.75], ["P", "8g", 0.2257, 0.2668, 0.8856]], "relaxed_in": "r²SCAN", "starting_structure": "a calculated one from the Open Quantum Materials Database"}, "ground_state": {"method": "r²SCAN", "program": "our DFT code", "energy_above_hull_meV_per_atom": 48, "magnetic_order": "none"}, "notes_on_the_results": {"notes": ["VASP then ran DD-RSH-CAM on two of the defect's structures and on the perfect cell, with the atoms held. Those are the states that were stable in r²SCAN or might become so, and the hybrid hasn't tested any other charge. The valence-band top is the perfect cell's highest level, moved by r²SCAN's step from its k-point to the true top, and the gap of 2.1 eV is DD-RSH-CAM's by our DFT code. DD-RSH-CAM's share of exact exchange falls from 100% at short range to 11% at long range, which is the inverse of the crystal's electronic permittivity, and is half way between at 0.4 Å.", "As the Fermi level rises through the gap, the defect's charge goes from +1 to 0. (+1/0) is shallow: no deeper state of its electron was found, and a hydrogen-like model with a calculated band mass of 0.36 free-electron masses binds it by roughly 0.039 eV. No negative state was found to be stable in the gap.", "Counting from the valence-band top, the study from r²SCAN's energies, in HSE06's gap of 2.1 eV, has (+1/0) shallow, about 0.039 eV from the conduction-band bottom by a hydrogen-like model.", "At a charge of +1, it has 4 P at 2.36 Å, where Be had 4 P at 2.23 Å.", "In DD-RSH-CAM some of the charge is in a band at a charge of 0, so that state is left out.", "At a charge of −1 the extra electrons spread widely from each of the search's usual starting structures that settled in PBEsol, whose conduction band lies too low. So three distorted starting structures were relaxed again at a k-point where that band lies 0.12 eV higher. None gave a settled structure with those electrons localised in the gap. A DX centre isn't ruled out.", "These further numbers aren't settled. A state at a charge of 0 isn't counted, since some of the charge is in a band. If it is counted, then by DD-RSH-CAM's own states, at +1 and 0, (+1/0) lies 0.09 eV below the conduction-band bottom. The energy of so spread an electron depends on the cell. At its one k-point, the perfect crystal's lowest empty level lies 0.41 eV above the conduction-band bottom, and the electron gains up to 0.21 eV by exchange with itself."]}, "run_times": {"this_property": ["Our DFT code, r²SCAN DFPT permittivity and Born charges with their ground state (8 atoms, 5×5×5 k-mesh, further k-points of its own for the field's response): 13 s on 16 vCPUs (AMD EPYC).", "Our DFT code, RPA@r²SCAN dielectric matrix at one q-point with its ground state (8 atoms, 4 k-points, 631 empty bands, 150 eV screening cutoff): 9 s on 16 vCPUs (AMD EPYC).", "Our DFT code, DD-RSH-CAM single point (8 atoms, 75 k-points): 23 s on 16 vCPUs (AMD EPYC).", "Our DFT code, DD-RSH-CAM's screened stand-in single point with band energies (8 atoms, 75 k-points, bands at 3 k-points): 65 s on 16 vCPUs (Intel Xeon).", "Our DFT code, r²SCAN single point (8 atoms, 75 k-points): 6 s on 4 vCPUs (Intel Xeon Platinum 8488C).", "Our DFT code, HSE06 single point with band energies (8 atoms, 75 k-points, bands at 3 k-points): 46 s on 16 vCPUs (AMD EPYC).", "Our DFT code, r²SCAN single point with band energies (8 atoms, 128 k-points, bands at 4 k-points): 6 s on 4 vCPUs (AMD EPYC).", "Our DFT code, r²SCAN DFPT Γ-point phonons, permittivity and Born charges with their ground state (8 atoms, 5×5×5 k-mesh, further k-points of its own for the field's response): 25 s on 16 vCPUs (AMD EPYC).", "pydefect, finite-size charge corrections, 9 runs: 2 to 3 s each on 4 vCPUs (AMD EPYC), summing to 25 s.", "Its runs, timed or not, include those on the perfect crystal, and the semilocal search for the defect's structures."]}}